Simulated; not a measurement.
{"formula": "HgIn2SnBr4", "space_group": "C2/m", "property": "electric field gradients and quadrupole couplings", "method": {"name": "r²SCAN+rVV10", "program": "dft", "known_error": "These runs use's own PAW data, which differ from the ground state's."}, "notes": ["The gradients are for atoms at rest. Vzz is the tensor's principal value of largest size. A coupling is the size of eQVzz/h, for the isotope's tabulated quadrupole moment Q (Stone, IAEA, INDC(NDS)-0833, 2021). A site's number counts its element's sites in the structure's order.", "Spin–orbit coupling is left out, which can move the gradients at and beside Hg, In and Sn. In our tests it moved some heavy elements' by next to nothing, and Bi's in Bi₂Se₃ by over half.", "We haven't compared a gradient at Hg with measurement, so the known error doesn't cover it."], "caution": "The crystal's structure or ground state is in some doubt; see the notes after the results.", "structure": {"cell": {"a": 12.961, "b": 4.463, "c": 9.356, "beta": 112.76}, "sites": [["Hg", "2a", 0, 0, 0], ["In", "4i", 0.3219, 0, 0.81], ["Sn", "2d", 0, 0.5, 0.5], ["Br", "4i", 0.1268, 0, 0.4329], ["Br", "4i", 0.3409, 0, 0.174]], "relaxed_in": "r²SCAN+rVV10", "starting_structure": "a calculated one from the Alexandria database"}, "values": {"sites": {"Hg": {"Vzz_1e21_V_per_m2": 7.02, "asymmetry": 0.65, "Vzz_axis": "at 78° to its shortest bond (to In)", "isotope": "201Hg", "quadrupole_coupling_size_MHz": 65.7, "highest_NQR_line_MHz": 35.1}, "In": {"Vzz_1e21_V_per_m2": 3.6, "asymmetry": 0.01, "isotope": "115In", "quadrupole_coupling_size_MHz": 67.3, "highest_NQR_line_MHz": 11.2}, "Sn": {"Vzz_1e21_V_per_m2": 1.88, "asymmetry": 0.0}, "Br1": {"Vzz_1e21_V_per_m2": -11.0, "asymmetry": 0.42, "isotope": "79Br", "quadrupole_coupling_size_MHz": 82.3, "highest_NQR_line_MHz": 42.4}, "Br2": {"Vzz_1e21_V_per_m2": 5.64, "asymmetry": 0.18, "isotope": "79Br", "quadrupole_coupling_size_MHz": 42.1, "highest_NQR_line_MHz": 21.2}}}, "ground_state": {"method": "r²SCAN+rVV10", "program": "dft", "energy_above_hull_meV_per_atom": 31, "magnetic_order": "none"}, "notes_on_the_results": {"notes": ["The remaining notes are on the crystal's structure and ground state.", "At its size, the gap in r²SCAN+rVV10 is typically 20 to 40% too narrow, by our tests, and can be under half the real one."]}, "run_times": {"this_property": ["r²SCAN+rVV10 single point with electric field gradients (8 atoms, 180 k-points): 36 s on 4 vCPUs (Intel Xeon)."]}}